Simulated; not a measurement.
{"formula": "Cr2FeAl", "space_group": "F-43m", "property": "band gap", "method": {"name": "HSE06, without phonons or spin–orbit coupling", "program": "dft", "known_error": "In our tests HSE06 closed several narrow gaps, of up to 0.3 eV, and an optical one of 0.75 eV. A zero can also be false where the real crystal has a lower symmetry."}, "notes": ["The remaining notes are on the crystal's structure and ground state.", "r²SCAN puts the magnetic metals Cr, Fe and Co too low in energy beside many of their compounds, so one that has been made can seem unstable, most of all where that element is among its competing phases.", "r²SCAN can choose the wrong magnetic order, or give one to a crystal that really has none."], "caution": "Some of these results are doubtful; see the notes after them.", "values": {"band_gap_eV": 0.0}, "structure": {"cell": {"a": 5.863}, "sites": [["Cr", "4a", 0, 0, 0], ["Cr", "4c", 0.25, 0.25, 0.25], ["Fe", "4b", 0.5, 0.5, 0.5], ["Al", "4d", 0.75, 0.75, 0.75]], "relaxed_in": "r²SCAN", "starting_structure": "a calculated one from the Open Quantum Materials Database"}, "ground_state": {"method": "r²SCAN", "program": "dft", "energy_above_hull_meV_per_atom": 177, "band_gap_eV": 0.1, "magnetic_order": "ferrimagnetic"}, "notes_on_the_results": {"notes": ["The valence and conduction bands overlap, by at least 0.49 eV.", "Neither spin has a gap at the Fermi level in HSE06.", "The moments change markedly in HSE06: one on Fe is 1.63 μB, against 0.74 μB in r²SCAN.", "The remaining notes are on the crystal's structure and ground state.", "Calculated moments can open a gap as narrow as this crystal's in one that is really a metal, as r²SCAN's do in TaSe₂, though a real gap may also be wider."]}, "run_times": {"this_property": ["HSE06 single point with band energies (4 atoms, 5×5×5 k-mesh, bands at 6 k-points, spin-polarised): 15 s on 16 vCPUs (Intel Xeon).", "HSE06 single point (4 atoms, 5×5×5 k-mesh, spin-polarised): 17 s on 16 vCPUs (Intel Xeon).", "Together these used 8.5 vCPU-minutes."]}}